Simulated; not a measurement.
{"formula": "RbAsH2", "space_group": "Pmmn", "property": "refractive index and optical absorption", "method": {"name": "r²SCAN by independent particles, moved to HSE06's gap, without excitons, local fields, phonons or spin–orbit coupling", "program": "dft", "known_error": "In our tests on 54 crystals with direct gaps over 1.2 eV, it missed the refractive index measured below the gap by 3% on average, while Abbe numbers were about a quarter too high, and absorption near the edge was often only half the measured."}, "notes": ["The onsets share the error of HSE06's gap. In our tests on 150 semiconductors to which it gave 1 to 4 eV, HSE06 missed the measured gap by 0.3 eV on average, and was up to about 1 eV too narrow in ionic ones.", "The remaining notes are on the crystal's structure and ground state.", "The gap in r²SCAN is typically 20 to 30% too narrow, by our tests."], "structure": {"origin_choice": 2, "cell": {"a": 4.634, "b": 5.719, "c": 7.408}, "sites": [["Rb", "2a", 0.25, 0.25, 0.2458], ["As", "2a", 0.25, 0.25, 0.7665], ["H", "4f", 0.0138, 0.25, 0.6232]], "relaxed_in": "r²SCAN", "starting_structure": "a calculated one from the Alexandria database"}, "values": {"refractive_index_at_long_wavelengths": 1.81, "electronic_permittivity": 3.28, "refractive_index_at_589_nm": 1.92, "refractive_index_at_589_nm_by_polarisation": {"along a": 1.82, "along b": 2.03, "along c": 1.89}, "birefringence_at_long_wavelengths": 0.106, "birefringence_at_589_nm": 0.215, "abbe_number": null, "onset_of_direct_absorption_at_1_per_μm_eV": 2.47, "onset_above_band_gap_eV": 0.04, "onset_of_direct_absorption_at_10_per_μm_eV": 3.45, "direct_absorption_at_589_nm_per_μm": 0, "efficiency_of_an_ideal_solar_cell_0.5_μm_thick_by_direct_absorption_percent": 12.1}, "ground_state": {"method": "r²SCAN", "program": "dft", "energy_above_hull_meV_per_atom": 0, "magnetic_order": "none"}, "notes_on_the_results": {"notes": ["Every transition is moved up by 0.39 eV, which makes the least direct gap 2.43 eV, as in HSE06. That is also its band gap.", "The transition across r²SCAN's least direct gap, at Γ, is allowed: its Kane energy 2|p|²/m is 1.98 eV, as a mean over polarisations (0.00 along a, 5.9 along b and 0.00 along c).", "Some polarisation reaches 1 per μm at 2.43 eV, and at 3.29 eV all of them do, a spread of 0.85 eV. By axis, it is first reached at 3.29 eV along a, 2.43 eV along b and 2.96 eV along c.", "Up to 9 eV, the mean ε₂, smoothed by 0.1 eV, has peaks of 1.7 at 4.7 eV, 3.7 at 6.4 eV, 3.6 at 7.2 eV and 3.7 at 8.2 eV.", "The mean index rises by 0.1266 from 656 to 486 nm, for an Abbe number of 7.2, which doesn't count, since the crystal absorbs at or near those wavelengths.", "Sunlight (AM1.5G) offers 7.1 mA/cm² above the band gap of 2.43 eV, of which a film 500 nm thick on a mirror, with no reflection at its front, absorbs 6.2. With only the radiative loss of a perfect absorber with that gap, a film's efficiency would be 12.1%."]}, "run_times": {"this_property": ["HSE06 single point with band energies (8 atoms, 54 k-points, bands at 4 k-points): 6 s on 16 vCPUs (AMD EPYC).", "r²SCAN single point with independent-particle optics (8 atoms, 80 k-points, 40-point k-mesh for the optics, 63 bands, k·p interpolation between the k-points): 28 s on 4 vCPUs (Intel Xeon).", "r²SCAN single point with independent-particle optics (8 atoms, 80 k-points, 1 k-point for the optics, 15 empty bands): 9 s on 4 vCPUs (Intel Xeon).", "Together these used 4.1 vCPU-minutes."]}}